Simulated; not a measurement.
{"formula": "Ba2CdAs2", "space_group": "Cmc2_1", "property": "band gap under pressure", "method": {"name": "r²SCAN+rVV10, from cells of slightly less and more volume with the shape and atoms relaxed, at 0 K", "program": "dft", "known_error": "In our tests of r²SCAN on nine mostly stiff crystals without moments, the gap's dE/d ln V was on average 1.0 eV from the measured one and its dE/dP 7 meV per GPa, though a soft crystal's error per GPa can be many times that."}, "caution": "The crystal's structure or ground state is in some doubt; see the notes after the results.", "structure": {"cell": {"a": 4.596, "b": 17.388, "c": 8.071}, "sites": [["Ba", "4a", 0, 0.0388, 0], ["Ba", "4a", 0, 0.204, 0.335], ["Cd", "4a", 0, 0.406, 0.1481], ["As", "4a", 0, 0.1715, 0.7277], ["As", "4a", 0, 0.4403, 0.8001]], "relaxed_in": "r²SCAN+rVV10", "starting_structure": "a measured one from the Crystallography Open Database"}, "values": {"gap_slope_with_pressure_meV_per_GPa": 55.1, "gap_slope_with_log_volume_eV": -2.19, "least_direct_gap_slope_with_log_volume_eV": -2.19, "hydrostatic_bulk_modulus_GPa": 39.7}, "ground_state": {"method": "r²SCAN+rVV10", "program": "dft", "energy_above_hull_meV_per_atom": 0, "band_gap_eV": 0.78, "magnetic_order": "none"}, "notes_on_the_results": {"notes": ["With 2% less and more volume (steps of 0.02 in ln V), and the shape and atoms relaxed, the pressure changes by +0.83 and −0.76 GPa, which is a bulk modulus of 39.7 GPa. Each 1% of volume changes a by 0.23%, b by 0.35% and c by 0.42%.", "The r²SCAN+rVV10 gap changes by +44 meV when squeezed and by −44 meV when stretched, so dE/d ln V is −2.19 eV and dE/dP is 55.1 meV per GPa.", "The gap stays direct, so the least direct gap has nearly the same slope.", "The remaining notes are on the crystal's structure and ground state.", "Learned potentials relaxed some other structures of this formula and put them higher, and DFT didn't calculate them, so one may still be lower.", "At its size, the gap in r²SCAN+rVV10 is typically 20 to 40% too narrow, by our tests, and can be under half the real one."]}, "run_times": {"this_property": ["r²SCAN+rVV10 relaxation in a fixed cell, 6 runs (10 atoms, 144 k-points): from 15 s (1 step) to 31 s (4 steps) on 16 vCPUs (AMD EPYC), summing to 2.4 min.", "r²SCAN+rVV10 single point with band energies (10 atoms, 80 k-points, bands at 30 k-points): 31 s on 4 vCPUs (AMD EPYC).", "r²SCAN+rVV10 single point with band energies, 2 runs (10 atoms, 80 k-points, bands at 30 k-points): 11 to 13 s each on 16 vCPUs (AMD EPYC).", "Together these used 46 vCPU-minutes."]}}